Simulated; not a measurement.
{"reaction": "Ga(NEtMe)3 + HF → GaF(NEtMe)2 + HNEtMe", "what": "Exchange of NEtMe in tris(ethylmethylamido)gallium with HF, in the gas", "ligands": {"NEtMe": "ethylmethylamido"}, "about": "Each species is calculated as one uncharged molecule in vacuum, in its lowest form found, whatever its form in a real solid, liquid or vapour. Molecules are chosen to fill series, and some have never been made.", "series": ["Exchange of NEtMe in M(NEtMe)3 with HF, in the gas", "Exchange of X in GaX3 with HF, in the gas", "Exchange of NEtMe in Ga(NEtMe)3 with a co-reactant, in the gas"], "method": {"program": "The DFT code, in Gaussian basis sets, with all electrons and scalar relativity (X2C).", "structures": "Shapes, conformers and spins were searched with the learned potential OrbMol-v2. The lowest few of each spin were then relaxed in PBE0-D3(BJ), which also gave the harmonic vibrations. That used x2c-TZVPPall on C and H, and the energies' basis on other atoms.", "energies": "Single points on those structures, each with a search for lower electronic states, in x2c-TZVPPall (quadruple zeta from K on) with added diffuse functions, and with no counterpoise correction. Open shells are unrestricted, and so is a singlet where that lowers it. Each species has the spin that is lowest in ωB97M-V, which is the main method. ωB97M(2) is a double hybrid.", "CCSD(T)": "On restricted Hartree–Fock orbitals, in x2c-TZVPPall, plus MP2's change on going to x2c-QZVPPall with added diffuse functions. Hf to Hg instead have cc-pwCVTZ-PP and cc-pwCVQZ-PP, with core potentials. The valence is correlated, with any shells just under it, and the rest is frozen. It isn't extrapolated to a complete basis.", "thermal_terms": "An ideal gas at 1 bar, of rigid rotors with PBE0-D3(BJ)'s unscaled harmonic vibrations. The entropy of modes under about 100 cm⁻¹ is damped by Grimme's formula. Only one conformer counts, so entropies and free energies of floppy molecules are rough. All the methods share these terms, and the spin–orbit shift.", "charges_and_bond_orders": "Intrinsic charges and spin populations come from the DFT code's own form of intrinsic atomic orbitals, and bond orders are Wiberg–Mayer indices in similar orbitals.", "spin_orbit_coupling": "Only degenerate radicals' first-order lowering is counted, from their PBE0 orbitals, or for a free atom from the DFT code's built-in PBE atom."}, "check_against_measurements": "This reaction counts as unchecked, as the check had too few cases like it. On 30 measured exchange enthalpies (nearly all the mean, per ligand, of replacing all of a centre's halides, methyls or hydrides with HF or water), ωB97M-V is off by a mean of 5 kJ/mol (11%), and passes the marks that were set beforehand.", "check_of_the_search": "Of 139 random reactions that were searched again, with 2.5 times the effort and other random starts, 0 of 263 species and 2 of 32 saddles came out over 4 kJ/mol lower. The largest fall in a barrier was 41 kJ/mol (13%). The reaction enthalpies moved by a mean of 0.1 kJ/mol (0.04%). That leaves out 1 whose repeat hadn't ended.", "products_less_reactants": {"enthalpy_at_298_K_kJ_per_mol": {"ωB97M-V": -66.5, "PBE0-D3(BJ)": -65.0, "r²SCAN-D4": -72.1, "ωB97M(2)": -66.5, "CCSD(T)": -59.9}, "agreement": "The 5 values agree on its sign. They span 12 kJ/mol, or 18% of ωB97M-V's.", "its_parts_kJ_per_mol": {"ωB97M-V electronic energy": -71.9, "spin–orbit shift": 0.0, "PBE0-D3(BJ) zero-point energy": 9.3, "heating to 298 K": -4.0}, "PBE0-D3(BJ)_entropy_at_298_K_J_per_mol_K": 45, "ωB97M-V_Gibbs_energy_at_1_bar_kJ_per_mol": {"298 K": -80, "500 K": -89, "700 K": -98}, "D3(BJ)_dispersion's_part_of_PBE0's_value_kJ_per_mol": 17.5}, "barrier": {"path": "One step, in the reactant's spin, in which one molecule of the co-reactant binds to the centre, and passes a hydrogen to the leaving ligand's donor atom. No other mechanism was searched, and one may be faster. Any complex of the two reactants isn't calculated here. Where a Lewis acid meets a base such as NH3 or H2O, the barrier from their complex can be higher by 100 kJ/mol or more.", "search": "It's the lowest found in 48 tries with the learned potential OrbMol-v2, refined in PBE0-D3(BJ). It was followed downhill to both sides in PBE0-D3(BJ) too.", "check_against_measurements": "This kind of step is unchecked, as the check had no such case. A check on 9 measured activation energies (of β-hydride elimination from alkyls of B, Al and Ga, and of the decay of SiH4, Si2H6 and GeH4) missed its marks, as only 5 gave a saddle in PBE0. With ωB97M-V added for such saddles, 9 of the same cases give one, and ωB97M-V is off by a mean of 10 kJ/mol (6.3%), and most on Si2H6, whose saddle lies under its products. Its changes between like molecules are 83% off, and too few are clear for a verdict.", "notes": ["The saddle lies below the separate reactants, which first bind to each other."], "from_the_separate_reactants_to_the_saddle_without_tunnelling": {"enthalpy_at_298_K_kJ_per_mol": {"ωB97M-V": -47.3, "PBE0-D3(BJ)": -51.2, "r²SCAN-D4": -57.4, "ωB97M(2)": -45.1, "CCSD(T)": -42.3}, "agreement": "The 5 values agree on its sign. They span 15 kJ/mol, or 32% of ωB97M-V's.", "its_parts_kJ_per_mol": {"ωB97M-V electronic energy": -48.4, "spin–orbit shift": 0.0, "PBE0-D3(BJ) zero-point energy": 6.2, "heating to 298 K": -5.2}, "PBE0-D3(BJ)_entropy_at_298_K_J_per_mol_K": -148, "ωB97M-V_Gibbs_energy_at_1_bar_kJ_per_mol": {"298 K": -3, "500 K": 29, "700 K": 62}, "D3(BJ)_dispersion's_part_of_PBE0's_value_kJ_per_mol": -6.8}, "saddle_in_PBE0-D3(BJ)": {"imaginary_wavenumber_cm⁻¹": 103, "breaking": [{"bond": "F–H", "length_Å": 1.036, "order": 0.49}, {"bond": "Ga–N", "length_Å": 1.904, "order": 0.7}], "forming": [{"bond": "N–H", "length_Å": 1.436, "order": 0.3}, {"bond": "Ga–F", "length_Å": 2.578, "order": 0.1}], "moving_hydrogen's_intrinsic_charge_e": 0.41, "centre's_intrinsic_charge_e": 0.96, "atoms_Å": "Ga 0.000 0.000 0.000; C -2.379 -2.433 -1.833; C -0.899 -2.146 -1.626; N -0.574 -0.741 -1.549; C -0.730 -0.013 -2.782; H -2.560 -3.510 -1.882; H -2.747 -1.994 -2.762; H -2.969 -2.023 -1.010; H -0.327 -2.613 -2.444; H -0.573 -2.634 -0.703; H -0.257 0.967 -2.712; H -1.779 0.132 -3.072; H -0.236 -0.545 -3.608; C 3.284 -1.487 0.868; C 1.846 -1.980 0.794; N 0.859 -1.016 1.231; C 0.868 -0.754 2.647; H 3.570 -1.231 1.889; H 3.974 -2.258 0.516; H 3.414 -0.599 0.246; H 1.625 -2.263 -0.239; H 1.743 -2.896 1.396; H 0.796 -1.696 3.208; H 0.011 -0.145 2.936; H 1.772 -0.238 2.998; C -3.008 1.583 0.565; C -1.820 2.208 -0.145; N -0.519 1.793 0.371; C -0.206 2.369 1.670; H -2.987 0.494 0.461; H -3.945 1.940 0.135; H -3.019 1.824 1.630; H -1.862 1.955 -1.206; H -1.882 3.301 -0.080; H -0.879 2.039 2.469; H -0.264 3.462 1.616; H 0.812 2.104 1.957; F 1.427 1.860 -1.072; H 0.589 2.070 -0.500"}}, "rates": {"method": "Transition-state theory for this one path, with no tunnelling or recrossing, for a free precursor molecule in 100 Pa of the co-reactant. It's capped where the step or its reverse would outrun the collisions of hard spheres 5 Å across. Where the two bind by over about 90 kJ/mol, most of the precursor can be held as their complex, and reacts more slowly than this. It's the forward rate alone, in the high-pressure limit, so a small molecule at a reactor's pressure can be far slower, and a surface far faster. The rates aren't checked against measurements, and an error of 10 kJ/mol changes one 8-fold at 300 °C. The methods share their entropies, whose error can be tenfold too, and isn't in the spread.", "200 °C": {"log10_of_the_rate_per_s": {"ωB97M-V": 6.9, "PBE0-D3(BJ)": 6.9, "r²SCAN-D4": 6.9, "ωB97M(2)": 6.9, "CCSD(T)": 6.7}, "spread_across_methods_in_powers_of_ten": 0.2, "at the cap that the reactants' meeting sets": ["ωB97M-V", "PBE0-D3(BJ)", "r²SCAN-D4", "ωB97M(2)"]}, "300 °C": {"log10_of_the_rate_per_s": {"ωB97M-V": 6.4, "PBE0-D3(BJ)": 6.7, "r²SCAN-D4": 6.9, "ωB97M(2)": 6.2, "CCSD(T)": 5.9}, "spread_across_methods_in_powers_of_ten": 1.0, "at the cap that the reactants' meeting sets": ["r²SCAN-D4"], "in_ωB97M-V": {"set_by": "the saddle", "ΔH_kJ_per_mol": -50, "log10_of_the_prefactor_of_exp(−ΔH/RT)_per_s": 1.8}}, "400 °C": {"log10_of_the_rate_per_s": {"ωB97M-V": 5.7, "PBE0-D3(BJ)": 6.0, "r²SCAN-D4": 6.5, "ωB97M(2)": 5.5, "CCSD(T)": 5.3}, "spread_across_methods_in_powers_of_ten": 1.2, "in_ωB97M-V": {"set_by": "the saddle", "ΔH_kJ_per_mol": -50, "log10_of_the_prefactor_of_exp(−ΔH/RT)_per_s": 1.8}}}, "species": [{"species": "Ga(NEtMe)3", "name": "tris(ethylmethylamido)gallium", "formula": "C9H24GaN3", "spin": "singlet", "starts_relaxed": {"by the learned potential": 60, "by DFT, until clearly higher": 2}, "in_PBE0-D3(BJ)": {"bonds_to_the_centre": [{"ligand": "NEtMe", "count": 2, "distances_Å": {"Ga–N": 1.817}, "bond_order": 0.93, "relaxed_force_constant_N_per_m": 356, "ligand's_intrinsic_charge_e": -0.3}, {"ligand": "NEtMe", "count": 1, "distances_Å": {"Ga–N": 1.83}, "bond_order": 0.9, "relaxed_force_constant_N_per_m": 321, "ligand's_intrinsic_charge_e": -0.31}], "angles_degrees": {"N–Ga–N": [117, 121, 123]}, "centre's_charge_e": {"intrinsic": 0.92, "Bader": 1.67}, "dipole_moment_D": 0.27, "highest_filled_level_eV": -5.69, "orbital_gap_eV": 5.46, "zero_point_energy_kJ_per_mol": 869.7, "entropy_at_298_K_J_per_mol_K": 589, "strongest_harmonic_infrared_bands_[cm⁻¹,km/mol]": [[1033, 135], [1240, 111], [1258, 106], [2959, 296], [2967, 213]], "atoms_Å": "Ga 0.000 0.000 0.000; C -0.240 -2.823 -2.741; C -0.984 -2.213 -1.561; N -0.820 -0.787 -1.418; C -1.457 -0.004 -2.445; H -0.394 -3.903 -2.775; H 0.833 -2.631 -2.663; H -0.585 -2.411 -3.691; H -0.653 -2.699 -0.640; H -2.056 -2.451 -1.660; H -1.366 1.062 -2.227; H -2.530 -0.236 -2.527; H -1.015 -0.165 -3.436; C 1.571 -3.377 1.260; C 1.914 -2.087 0.527; N 1.206 -0.921 0.999; C 1.602 -0.466 2.307; H 0.505 -3.598 1.177; H 2.130 -4.217 0.841; H 1.817 -3.315 2.321; H 2.999 -1.914 0.606; H 1.708 -2.217 -0.538; H 1.397 -1.206 3.091; H 1.058 0.441 2.572; H 2.678 -0.239 2.348; C -2.757 1.543 0.519; C -1.551 2.435 0.304; N -0.301 1.740 0.481; C 0.818 2.622 0.691; H -2.768 0.707 -0.183; H -3.683 2.104 0.379; H -2.753 1.135 1.532; H -1.621 2.918 -0.687; H -1.590 3.258 1.032; H 0.667 3.250 1.580; H 0.991 3.302 -0.158; H 1.738 2.053 0.842"}}, {"species": "HF", "name": "hydrogen fluoride", "formula": "HF", "smiles": "F", "spin": "singlet"}, {"species": "GaF(NEtMe)2", "name": "bis(ethylmethylamido)fluorogallium", "formula": "C6H16FGaN2", "spin": "singlet", "starts_relaxed": {"by the learned potential": 44, "by DFT, until clearly higher": 3}, "in_PBE0-D3(BJ)": {"bonds_to_the_centre": [{"ligand": "F", "count": 1, "distances_Å": {"Ga–F": 1.758}, "bond_order": 0.66, "relaxed_force_constant_N_per_m": 378, "ligand's_intrinsic_charge_e": -0.58}, {"ligand": "NEtMe", "count": 2, "distances_Å": {"Ga–N": 1.797}, "bond_order": 0.96, "relaxed_force_constant_N_per_m": 387, "ligand's_intrinsic_charge_e": -0.28}], "angles_degrees": {"F–Ga–N": [114], "N–Ga–N": [131]}, "centre's_charge_e": {"intrinsic": 1.13, "Bader": 1.76}, "dipole_moment_D": 2.8, "highest_filled_level_eV": -6.11, "orbital_gap_eV": 5.7, "zero_point_energy_kJ_per_mol": 586.0, "entropy_at_298_K_J_per_mol_K": 499, "strongest_harmonic_infrared_bands_[cm⁻¹,km/mol]": [[662, 100], [1036, 160], [1238, 111], [2991, 322], [3127, 77]], "atoms_Å": "Ga 0.000 0.000 0.000; F 0.718 0.131 -1.599; C -1.731 -2.583 2.125; C -2.148 -1.376 1.299; N -1.363 -1.166 0.103; C -1.650 -2.069 -0.987; H -2.379 -2.699 2.997; H -0.702 -2.474 2.475; H -1.791 -3.504 1.543; H -3.203 -1.481 1.010; H -2.098 -0.478 1.923; H -1.065 -1.799 -1.866; H -2.712 -2.019 -1.261; H -1.420 -3.114 -0.745; C -0.593 2.154 3.030; C 0.375 1.048 2.635; N 0.758 1.054 1.242; C 1.704 2.079 0.868; H -0.177 3.141 2.822; H -1.530 2.062 2.476; H -0.820 2.108 4.098; H -0.068 0.079 2.882; H 1.284 1.127 3.248; H 1.988 1.970 -0.179; H 2.617 2.003 1.474; H 1.305 3.093 0.999"}}, {"species": "HNEtMe", "name": "ethylmethylamine", "formula": "C3H9N", "smiles": "CCNC", "spin": "singlet"}], "run_times": ["search over shapes, conformers and spins, with the learned potential OrbMol-v2, 4 runs (2 to 37 atoms): 10 to 714 s each on 4 vCPUs (AMD EPYC).", "PBE0-D3(BJ) relaxations and vibrations, in the DFT code, 2 runs (26 to 37 atoms): 279 to 418 s each on 16 vCPUs (AMD EPYC).", "single points in four functionals, with PBE0's charges and bond orders, in the DFT code, 3 runs (26 to 39 atoms): 173 to 272 s each on 16 vCPUs (AMD EPYC, Intel Xeon).", "PBE0-D3(BJ) relaxations and vibrations, in the DFT code, 2 runs (2 to 13 atoms): 4 to 25 s each on 4 vCPUs (AMD EPYC).", "single points in four functionals, with PBE0's charges and bond orders, in the DFT code, 2 runs (2 to 13 atoms): 9 to 39 s each on 4 vCPUs (AMD EPYC).", "CCSD(T) in a triple-zeta basis, and MP2 in a quadruple-zeta one, in the DFT code, 2 runs (26 to 37 atoms): 39 to 69 s each on one H200.", "CCSD(T) in a triple-zeta basis, and MP2 in a quadruple-zeta one, in the DFT code (2 atoms): 3 s on 4 vCPUs (AMD EPYC).", "CCSD(T) in a triple-zeta basis, and MP2 in a quadruple-zeta one, in the DFT code (13 atoms): 26 s on 8 vCPUs (AMD EPYC).", "search for the saddle point, with the learned potential OrbMol-v2 (39 atoms): 2,929 s on 4 vCPUs (AMD EPYC).", "PBE0-D3(BJ) saddle search and vibrations, in the DFT code (39 atoms): 1,049 s on 16 vCPUs (AMD EPYC).", "CCSD(T) in a triple-zeta basis, and MP2 in a quadruple-zeta one, in the DFT code (39 atoms): 122 s on one H100."]}